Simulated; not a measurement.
{"formula": "Nb2Co3Ir3", "space_group": "P-6m2", "property": "Bader charges", "method": {"name": "r²SCAN, with Bader's analysis of the density", "program": "our DFT code", "known_error": "In our tests on over 100 crystals, our DFT code's and VASP's mean charges of an element differed by 0.01 e in the median, and by about 0.3 e at most, in perchlorates, where our DFT code's match a calculation with all the electrons."}, "notes": ["Sites are numbered by element in the order of the structure's list, and are given only where an element's atoms differ by 0.05 e or more.", "A Bader charge is not an oxidation state: in a salt it's usually smaller, and in an alloy it also counts how the atoms share the space.", "Our own script averages the atoms' charges, and gives any maximum of the density on a bond between two like atoms of a non-metal or metalloid to those atoms.", "Electrons between the atoms, as in an electride, count as an atom's unless the density has a maximum there.", "The values leave out spin–orbit coupling.", "The remaining notes are on the crystal's structure and ground state.", "r²SCAN puts the magnetic metals Cr, Fe and Co too low in energy beside many of their compounds, so one that has been made can seem unstable, most of all where that element is among its competing phases.", "r²SCAN can give a metal moments that are too large, or that the real one lacks, and can choose the wrong order."], "caution": "The crystal's structure or ground state is in some doubt; see the notes after the results.", "values": {"mean_charges_e": {"Nb": 1.45, "Co": -0.05, "Ir": -0.92}, "charges_of_unlike_sites_e": {"Nb1": 1.48, "Nb2": 1.42}, "mean_basin_volumes_Å3": {"Nb": 11.9, "Co": 11.8, "Ir": 17.2}}, "structure": {"cell": {"a": 5.448, "c": 4.303}, "sites": [["Nb", "1a", 0, 0, 0], ["Nb", "1d", "1/3", "2/3", 0.5], ["Co", "3j", 0.4999, 0.5001, 0], ["Ir", "3k", 0.8279, 0.1721, 0.5]], "relaxed_in": "r²SCAN", "starting_structure": "a calculated one from the Open Quantum Materials Database"}, "ground_state": {"method": "r²SCAN", "program": "our DFT code", "energy_above_hull_meV_per_atom": 9, "magnetic_order": "antiferromagnetic"}, "notes_on_the_results": {"notes": ["The remaining notes are on the crystal's structure and ground state.", "A non-collinear magnetic order, of which none was calculated, is likely to be lower.", "In its magnetic order, a distortion strains the crystal by up to 0.3% and shifts atoms by up to 0.03 Å, which is averaged out in the structure that is given."]}, "run_times": {"this_property": ["Our DFT code, r²SCAN single point with Bader charges (16 atoms, 392 k-points, spin-polarised): 91 s on 16 vCPUs (Intel Xeon)."]}}